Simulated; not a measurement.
{"formula": "Cu2CdSnSe2S2", "space_group": "Fmm2", "property": "Pockels effect", "method": {"name": "r²SCAN perturbation theory for χ⁽²⁾, the Raman tensors, the Born charges and the vibrations at Γ, in a clamped cell at 0 K and at low optical frequency", "program": "The DFT code, with our own scripts for combining those by Veithen, Gonze and Ghosez's formula", "known_error": "The error of these figures isn't known, since our tests against measurement counted no such run."}, "notes": ["Copper's filled 3d levels lie too high in r²SCAN, which often makes the gap far too narrow, so the electrons' response may be several times too large.", "Where a cation has a lone pair, as Pb, Bi and Sn can, r²SCAN can greatly overstate the polar distortion, as it did in PbTiO₃ and Sn₂P₂S₆.", "The values leave out spin–orbit coupling.", "The remaining notes are on the crystal's structure and ground state.", "r²SCAN puts Cu's and Ag's filled d levels too high, so such a compound's gap is typically 0.6 to 1.1 eV too narrow, and can close."], "caution": "Some of these results are doubtful; see the notes after them.", "structure": {"cell": {"a": 8.08, "b": 8.071, "c": 11.194}, "sites": [["Cu", "8b", 0.25, 0.25, 0], ["Cd", "4a", 0, 0, 0.2282], ["Sn", "4a", 0, 0, 0.7345], ["Se", "8d", 0.2464, 0, 0.8776], ["S", "8c", 0, 0.2393, 0.5976]], "relaxed_in": "r²SCAN", "starting_structure": "a calculated one from the Open Quantum Materials Database"}, "values": {"largest_r_pm_per_V": null, "largest_n3r_pm_per_V": null, "largest_n3r_over_the_permittivity_along_the_field_pm_per_V": null}, "ground_state": {"method": "r²SCAN", "program": "dft", "energy_above_hull_meV_per_atom": 20, "magnetic_order": "none"}, "notes_on_the_results": {"notes": ["This run failed a check, so its figures are only in these notes, as calculated, and aren't given as values. In r²SCAN the gap is only 0.19 eV, under our limit of 0.3 eV, below which a response of third order may be far off. In r²SCAN the least direct gap is only 0.19 eV, under our limit of 0.7 eV, below which a response of third order depends strongly on the gap, and may not be converged. In r²SCAN the least direct gap is only 0.19 eV, under our limit of 0.3 eV, below which the response to a field may not be converged.", "The electrons' response keeps r²SCAN's own gap, which is about 0.2 eV on its k-mesh, though a mesh can miss the band edges. The cell is clamped, as above its acoustic resonances, so the part that a piezoelectric strain adds is left out.", "r in pm/V, with its electrons' and its ions' parts in brackets, and x, y and z along a, b and c: r₃₃ = +34.8 (+33.1, +1.73), r₂₃ = +34.4 (+30.6, +3.77), r₄₂ = +30.9 (+27.2, +3.72), r₅₁ = −7.13 (−5.88, −1.26), r₁₃ = −4.37 (−6.48, +2.11), and symmetry gives the rest.", "The largest coefficient for any polarisation of the light and direction of the field is 46.4 pm/V, for light polarised at θ = 45° from z and φ = 90° from x, and a field at θ = 42° from z and φ = 90° from x. The clamped permittivity along that field is 14.7.", "Of that coefficient, taken as positive, the electrons give +41.9 pm/V and the ions +4.52. The ions' largest parts come from the vibrations at 165 cm⁻¹ (+2.93 pm/V, with its kinetic energy 52% on Se and 45% on Cu), 214 cm⁻¹ (+1.73 pm/V, with 67% on Se and 24% on Sn) and 133 cm⁻¹ (+1.71 pm/V, with 77% on Cu and 10% on Se).", "The electrons' refractive index n at low frequency is 3.362 for light polarised along a, 3.329 along b and 3.530 along c. A field E changes the refractive index n by −n³rE/2.", "The product n³r reaches 1882 pm/V, for about the same light and field as r.", "The ratio of n³r to the clamped permittivity along the field reaches 128 pm/V, for about the same light and field as r."]}, "run_times": {"this_property": ["r²SCAN DFPT Raman tensors and χ⁽²⁾ with their ground state (8 atoms, 4×4×4 k-mesh, 8×8×8 k-mesh for the density and further k-points of its own for the field's response): 9.8 min on 16 vCPUs (AMD EPYC).", "r²SCAN DFPT Γ-point phonons, permittivity and Born charges with their ground state (8 atoms, 200 k-points, 10×10×10 k-mesh for the density and further k-points of its own for the field's response): 1.9 min on 16 vCPUs (AMD EPYC).", "Together these used 3.1 vCPU-hours."]}}